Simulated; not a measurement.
{"formula": "BaSe", "space_group": "Fm-3m", "property": "the elastic constants, and the bulk, shear and Young's moduli", "method": {"name": "small strains, starting from the crystal as relaxed in r²SCAN", "program": "VASP 6.6.1", "run_in": "r²SCAN", "as_run": ["VASP strained the relaxed crystal, in r²SCAN."], "in_general": "The cell is strained slightly along each independent direction, its atoms are relaxed, and the elastic constants are read from the stresses, in the ground state's own method and magnetic order. The moduli are Hill's means for a dense polycrystal at 0 K. They say how a perfect crystal gives at first, and nothing of when it yields or breaks. Our DFT code, VASP or ABINIT gives the forces and stresses, and our own scripts fit the constants to them. Outside our DFT code they also relax the atoms, and they correct VASP's stress for its cutoff."}, "notes": ["VASP strained the relaxed crystal, in r²SCAN."], "values": {"bulk_modulus_in_GPa": 39, "shear_modulus_in_GPa": 23, "Young's_modulus_in_GPa": 57}, "structure": {"cell": {"a": 6.647}, "sites": [["Ba", "4a", 0, 0, 0], ["Se", "4b", 0.5, 0.5, 0.5]], "relaxed_in": "r²SCAN", "starting_structure": "a measured one from the Crystallography Open Database"}, "notes_on_the_results": {"notes": ["Elastic constants in GPa (atoms relaxed under strains of about 1%): C₁₁ = 88.1, C₁₂ = 14.1, C₄₄ = 16.5.", "A polycrystal, by Hill's mean: bulk modulus 38.8 GPa, shear modulus 22.9 GPa, Young's modulus 57.4 GPa, Poisson's ratio 0.25."]}, "run_times": {"this_calculation": ["The learned potential PET-OMat, finite-difference Hessian to precondition DFT's relaxation, 2 runs (2 atoms): 1 s each on 4 vCPUs (AMD EPYC).", "VASP, r²SCAN relaxation in a fixed cell for the elastic constants, 2 runs (2 atoms, 6×6×6 k-mesh, 1 step): 35 to 36 s each on 4 vCPUs (AMD EPYC).", "Together these used 4.9 vCPU-minutes."]}}